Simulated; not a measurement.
{"material": "amorphous Zr₆₉Nb₁₉La₁₂ oxide", "family": "amorphous high-κ oxides", "design": {"base": "Zr", "second": "La", "second_percent": 12, "third": "Nb", "third_percent": 19, "fourth": null, "fourth_percent": 0, "nitrogen": 0}, "nominal_atomic_percent": {"La": 3.95, "Nb": 6.26, "O": 67.05, "Zr": 22.73}, "method": "One cell of this glass, which learned potentials quenched from the melt and DFT then relaxed. One cell's values scatter about the glass's. Springs kept the hot anions from pairing. So fast a quench leaves more disorder than a real glass has, and the composition may really crystallise or unmix. VASP then calculated the cells in r²SCAN+rVV10 at one k-point, without spin. A cell counts as relaxed if no force is over 0.15 eV/Å. A learned potential proposes how the ions follow a strain or a field, and directions in which it slides are pinned. That can leave one cell's modulus a fifth too high. The moduli are Voigt's averages, an upper bound. Neighbours are counted within 1.32 times the cation's usual distance to its three nearest anions, and their means are over the cations. The mean bond length averages each kind of bond's median. The formation energy is from the elements' crystals and molecules, whose runs had their own cutoff and k-meshes, with no correction. The electrons' responses are plain r²SCAN's. The spectrum is of independent electrons on a finer mesh, with the empty bands raised by HSE06's shift. Tauc's line is fitted where α is 30,000 to 200,000 per cm, and no gap is given where it ends well below the cells' lowest transitions. The index is at 633 nm, from ε∞ in a finite field, with that spectrum's dispersion.", "check_against_measurements": {"summary": "Against measurements on dense films and bulk glasses of oxides and oxynitrides, this method's mean error, and its root-mean-square error in a change, were: density 1% low and 5% (45 cases); Young's modulus 18% low and 21% (29 cases); index 1% high and 3% (34 cases); dielectric constant κ 3% low and 37% (76 cases); Tauc gap 13% low and 23% (31 cases, and 1 with no value). Over amorphous materials of all sorts, they were 1% high and 2% for 50 bond lengths, and 1% high and 13% for 53 coordination numbers. No formation energy or thermal conductivity was compared.", "properties": {"density": {"bar": "met", "least_change_taken_as_resolved": "12%"}, "Young's modulus": {"bar": "missed, with an error in a change of 21% (23% among films), against a bar of 11% and 64% for predicting no change", "least_change_taken_as_resolved": "26%"}, "refractive index": {"bar": "missed, with an error in a change of 4.1% among films, against a bar of 3.5% and 19% for predicting no change", "least_change_taken_as_resolved": "7%"}, "dielectric constant κ": {"bar": "missed, with an error in a change of 37% (45% among films), against a bar of 15% and 90% for predicting no change", "least_change_taken_as_resolved": "57%"}, "Tauc gap": {"bar": "missed, with an error in a change of 23%, against a bar of 9% and 39% for predicting no change", "least_change_taken_as_resolved": "26%"}, "mean bond length": {"bar": "missed, with an error in a change of 2.7% among films, against a bar of 2% and 22% for predicting no change", "least_change_taken_as_resolved": "4%"}, "mean coordination number": {"bar": "missed, with an error in a change of 13% (15% among films), against a bar of 10% and 69% for predicting no change", "least_change_taken_as_resolved": "17%"}}}, "known_limit": "In the comparison with measurements, five of nine films with much La or Zr had a calculated κ of 1.6 to 1.8 times the measured one, though two of LaLuO₃ had a third too little. So a rise in κ that comes from adding either may not be real.", "atoms_in_the_cell": {"La": 4, "Nb": 6, "O": 67, "Zr": 23}, "density_g_per_cm3": 5.523, "youngs_modulus_gpa": 128.572, "mean_coordination": 6.545, "mean_bond_length_angstrom": 2.163, "formation_energy_ev_per_atom": -3.533, "static_dielectric_constant": 26.859, "refractive_index": 2.194, "tauc_gap_ev": 4.653, "bulk_modulus_gpa": 119.566, "shear_modulus_gpa": 48.673, "electronic_dielectric_constant": 4.631, "hse06_gap_between_levels_at_gamma_ev": 4.351, "failures": [], "structure_from_the_learned_potential": {"cubic_cell_side_angstrom": 10.897, "positions_angstrom": {"La": [[4.362, 8.218, 5.577], [2.391, 1.173, 9.81], [7.01, 0.357, 6.17], [0.846, 6.859, 3.243]], "Nb": [[2.92, 0.492, 5.973], [0.975, 2.892, 2.246], [7.106, 5.138, 5.619], [8.087, 5.227, 2.341], [6.396, 1.8, 2.404], [10.049, 4.52, 5.427]], "O": [[0.175, 3.732, 6.869], [9.181, 6.257, 5.529], [5.905, 9.38, 6.91], [5.246, 0.117, 2.305], [5.622, 4.947, 9.815], [3.033, 10.689, 4.075], [3.116, 8.041, 9.856], [3.134, 2.418, 0.933], [1.026, 0.702, 5.298], [1.498, 8.657, 5.001], [2.441, 7.644, 1.786], [7.945, 2.856, 9.9], [9.092, 0.529, 10.782], [1.319, 0.866, 2.188], [7.812, 10.524, 8.513], [2.391, 2.733, 3.54], [9.368, 8.801, 10.835], [10.112, 8.504, 4.327], [10.505, 1.518, 8.868], [5.754, 4.257, 4.757], [7.812, 0.553, 2.13], [8.41, 4.092, 4.384], [4.733, 2.332, 3.158], [8.523, 8.991, 6.242], [4.87, 4.73, 2.076], [2.14, 5.077, 8.836], [5.875, 2.151, 0.489], [6.739, 9.522, 4.309], [6.689, 7.002, 6.071], [0.685, 6.969, 7.248], [10.747, 3.212, 3.939], [0.495, 6.967, 10.724], [9.456, 8.231, 8.444], [7.087, 1.741, 4.227], [3.569, 6.561, 7.183], [3.346, 5.548, 0.099], [6.517, 10.097, 0.138], [9.91, 0.127, 3.437], [5.584, 7.821, 9.0], [6.398, 2.171, 8.018], [0.806, 10.195, 10.026], [4.898, 8.06, 3.322], [3.244, 5.99, 3.844], [10.024, 2.399, 1.714], [8.009, 6.08, 0.687], [9.796, 5.641, 2.671], [3.876, 2.986, 9.244], [1.334, 4.71, 1.815], [10.055, 4.752, 10.114], [7.181, 6.28, 3.634], [8.159, 8.639, 2.353], [3.154, 9.897, 6.886], [2.21, 1.627, 7.401], [0.782, 5.414, 5.054], [5.85, 4.656, 7.235], [4.62, 1.379, 6.043], [4.856, 0.271, 9.325], [0.922, 2.937, 10.88], [3.298, 3.993, 6.059], [5.263, 7.96, 0.867], [0.362, 9.236, 1.933], [7.63, 3.347, 2.119], [9.294, 1.671, 5.742], [10.747, 10.314, 7.294], [8.344, 4.253, 6.872], [7.898, 6.301, 8.764], [3.189, 10.269, 0.553]], "Zr": [[7.295, 4.354, 8.69], [7.307, 8.212, 7.752], [3.873, 4.101, 4.054], [4.586, 2.961, 7.393], [1.196, 5.037, 10.61], [4.111, 6.385, 9.141], [9.813, 10.179, 9.189], [9.321, 10.088, 1.55], [3.374, 0.938, 2.357], [6.192, 9.257, 2.244], [0.032, 1.581, 6.868], [4.154, 6.68, 2.021], [10.637, 8.464, 6.406], [1.876, 5.425, 6.889], [9.059, 1.965, 3.659], [9.82, 2.521, 10.529], [6.753, 0.933, 9.795], [4.558, 3.768, 0.258], [8.121, 8.066, 4.451], [4.798, 9.349, 10.213], [9.343, 6.834, 10.144], [1.645, 8.757, 0.25], [0.851, 10.188, 3.766]]}}, "structure_relaxed_by_dft": {"cubic_cell_side_angstrom": 10.879, "positions_angstrom": {"La": [[4.284, 8.189, 5.555], [2.365, 1.16, 9.808], [7.011, 0.353, 6.16], [0.827, 6.84, 3.252]], "Nb": [[2.926, 0.487, 5.952], [0.999, 2.877, 2.227], [7.093, 5.145, 5.587], [8.06, 5.216, 2.313], [6.375, 1.792, 2.422], [10.034, 4.491, 5.436]], "O": [[0.204, 3.726, 6.882], [9.223, 6.263, 5.493], [5.871, 9.369, 6.879], [5.232, 0.11, 2.286], [5.604, 4.929, 9.779], [3.029, 10.636, 4.074], [3.091, 8.037, 9.83], [3.101, 2.422, 0.976], [1.031, 0.709, 5.285], [1.514, 8.606, 5.005], [2.437, 7.623, 1.798], [7.922, 2.858, 9.883], [9.059, 0.539, 10.763], [1.294, 0.84, 2.184], [7.787, 10.487, 8.499], [2.362, 2.696, 3.566], [9.334, 8.793, 10.808], [10.115, 8.539, 4.335], [10.49, 1.512, 8.867], [5.744, 4.267, 4.716], [7.767, 0.532, 2.113], [8.4, 4.112, 4.356], [4.705, 2.288, 3.184], [8.509, 8.993, 6.23], [4.879, 4.708, 2.072], [2.162, 5.061, 8.829], [5.852, 2.143, 0.493], [6.756, 9.554, 4.278], [6.699, 6.999, 6.056], [0.708, 6.943, 7.276], [10.738, 3.242, 3.914], [0.49, 6.958, 10.729], [9.456, 8.211, 8.413], [7.091, 1.765, 4.222], [3.583, 6.542, 7.158], [3.347, 5.537, 0.11], [6.509, 10.075, 0.126], [9.87, 0.143, 3.429], [5.568, 7.811, 8.982], [6.397, 2.158, 8.007], [0.79, 10.173, 10.024], [4.934, 8.035, 3.323], [3.253, 5.984, 3.856], [10.02, 2.396, 1.708], [7.94, 6.063, 0.663], [9.786, 5.615, 2.573], [3.867, 2.958, 9.257], [1.373, 4.699, 1.823], [10.033, 4.755, 10.113], [7.193, 6.283, 3.633], [8.163, 8.615, 2.343], [3.127, 9.886, 6.889], [2.223, 1.631, 7.386], [0.802, 5.379, 5.06], [5.852, 4.628, 7.197], [4.629, 1.368, 6.031], [4.827, 0.282, 9.317], [0.925, 2.941, 10.856], [3.318, 3.964, 6.052], [5.23, 7.958, 0.859], [0.349, 9.207, 1.943], [7.632, 3.322, 2.102], [9.324, 1.774, 5.726], [10.73, 10.3, 7.278], [8.349, 4.28, 6.848], [7.867, 6.307, 8.747], [3.17, 10.259, 0.561]], "Zr": [[7.282, 4.36, 8.669], [7.278, 8.224, 7.745], [3.854, 4.072, 4.048], [4.577, 2.936, 7.397], [1.208, 5.038, 10.604], [4.09, 6.377, 9.125], [9.79, 10.171, 9.167], [9.304, 10.083, 1.537], [3.357, 0.896, 2.347], [6.196, 9.246, 2.223], [0.061, 1.586, 6.873], [4.154, 6.662, 2.038], [10.62, 8.424, 6.43], [1.882, 5.396, 6.87], [9.053, 1.998, 3.633], [9.794, 2.533, 10.519], [6.739, 0.941, 9.793], [4.548, 3.755, 0.248], [8.114, 8.083, 4.439], [4.778, 9.335, 10.187], [9.315, 6.829, 10.129], [1.636, 8.738, 0.267], [0.814, 10.159, 3.78]]}}, "run_times": ["melt and quench on the learned potential PET-MAD-S 1.6 (with VASP's single points, to correct its pressure), 6 runs (97 to 100 atoms): 6,602 to 10,193 s each on 4 vCPUs (AMD EPYC).", "r²SCAN+rVV10 relaxation in VASP, 6 runs (97 to 100 atoms): 520 to 1,625 s each on 16 vCPUs (AMD EPYC, Intel Xeon).", "r²SCAN response to a field in VASP, 4 runs (97 to 100 atoms): 2,770 to 4,589 s each on 16 vCPUs (AMD EPYC).", "r²SCAN+rVV10 force constants in VASP, 4 runs (97 to 100 atoms): 830 to 1,659 s each on 16 vCPUs (AMD EPYC).", "r²SCAN+rVV10 elastic constants in VASP, 5 runs (97 to 100 atoms): 894 to 1,546 s each on 16 vCPUs (AMD EPYC, Intel Xeon).", "HSE06 levels in VASP, 4 runs (97 to 100 atoms): 388 to 1,054 s each on 16 vCPUs (AMD EPYC).", "r²SCAN optical spectrum in VASP, 4 runs (97 to 100 atoms): 786 to 2,616 s each on 16 vCPUs (AMD EPYC).", "r²SCAN+rVV10 elastic constants in VASP, with no result: 1,371 s on 16 vCPUs (AMD EPYC)."]}